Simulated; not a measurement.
{"formula": "BiSb3Te6", "space_group": "R3m", "property": "surface energy and band edges", "of": {"face": "(0 0 0 1)", "terminations": ["Te, with Sb at 1.68 Å, Te at 3.64 Å and Bi at 5.72 Å beneath it as cut", "Te, with Sb at 1.69 Å, Te at 3.65 Å, Sb at 5.62 Å, Te at 7.30 Å, Te at 10.30 Å and Bi at 12.06 Å beneath it as cut"]}, "method": {"name": "r²SCAN+rVV10 on a slab, with HSE06 for the band edges that are marked so", "program": "dft", "known_error": "In our tests on ten faces, ionisation energies were on average 0.4 eV off in HSE06 and 0.8 in r²SCAN, and up to 1.1 and 1.7 too low (MgO), and seven faces' affinities 0.3 and 0.4 eV off on average, and up to 0.9 and 1.2; the surface energy is untested."}, "notes": ["Layers, chains or molecules can stay where the learned potential left them, with forces under the limit, so the outer atoms' moves are unsure.", "The cut breaks no bond between nearest neighbours.", "The slab's two sides differ, so its energy and stress are their means, and any pair of numbers is in the order of the terminations.", "The slab is bare and stoichiometric. A learned potential (PET-OMat) chose its cut and starting positions, from which r²SCAN+rVV10 relaxed it, with its middle held. A reconstruction may have been missed.", "The remaining notes are on the crystal's structure and ground state.", "The ground state's two gaps alone don't show whether spin–orbit coupling has inverted the bands.", "Without spin–orbit coupling, the gap in r²SCAN+rVV10 of a compound of Pb, Bi or Po can be far wider than the real one, as it is in PbTe and Bi₂Te₃.", "With spin–orbit coupling a gap in r²SCAN+rVV10 is usually too narrow, unless the bands are inverted, so it needn't be nearer the real one than the gap without."], "caution": "Some of these results are doubtful; see the notes after them.", "structure": {"cell": {"a": 4.31, "c": 62.267}, "sites": [["Bi", "3a", 0, 0, 0], ["Sb", "3a", 0, 0, 0.1034], ["Sb", "3a", 0, 0, 0.4999], ["Sb", "3a", 0, 0, 0.6017], ["Te", "3a", 0, 0, 0.1937], ["Te", "3a", 0, 0, 0.2999], ["Te", "3a", 0, 0, 0.4097], ["Te", "3a", 0, 0, 0.6949], ["Te", "3a", 0, 0, 0.8017], ["Te", "3a", 0, 0, 0.9081]], "relaxed_in": "r²SCAN+rVV10", "starting_structure": "a calculated one from the Materials Project", "slab": {"atoms": 20, "thickness_A": 41.5, "surface_cell": {"a": 4.31, "b": 4.31, "gamma": 120.0}}}, "values": {"mean_surface_energy_J_per_m2": 0.17, "cleavage_energy_meV_per_A2": 20.8, "ionisation_energy_eV": [4.71, 4.83], "electron_affinity_eV": [4.32, 4.44], "ionisation_energy_hse06_eV": [4.8, 4.91], "electron_affinity_hse06_eV": [4.26, 4.38], "mean_tensile_surface_stress_averaged_over_directions_N_per_m": 0.2, "outer_atoms_move_out_from_slab_middle_A": [{"Te": 0.0}, {"Te": 0.0}]}, "ground_state": {"method": "r²SCAN+rVV10", "program": "dft", "energy_above_hull_meV_per_atom": 0, "magnetic_order": "none"}, "notes_on_the_results": {"notes": ["The values leave out spin–orbit coupling, which takes the crystal's gap from 0.39 to 0.07 eV, and can move both band edges. If it inverts the bands, the real face may have states that cross the gap.", "Another cut of this face gives 0.16 J/m², as the mean of its two sides."]}, "run_times": {"this_property": ["The learned potential PET-OMat, first guess at the structure, which DFT may not use (10 atoms): 8 s on 4 vCPUs (AMD EPYC).", "The learned potential PET-OMat, screening and relaxations of candidate slabs (at most 128 atoms, 14 faces): 3.0 min on 16 vCPUs (Intel Xeon).", "r²SCAN+rVV10 single point, 4 runs (20 atoms, 49 k-points, cell with vacuum): 14 to 18 s each on 16 vCPUs (AMD EPYC), summing to 64 s.", "r²SCAN+rVV10 single point, 5 runs (10 atoms): from 9 s (16 k-points, cell with vacuum) to 19 s (98 k-points) on 4 vCPUs, summing to 63 s.", "r²SCAN+rVV10 relaxation in a fixed cell, 2 runs (10 atoms, 36 k-points, cell with vacuum, 4 steps): 23 to 27 s each on 4 vCPUs (Intel Xeon).", "r²SCAN+rVV10 relaxation in a fixed cell, 2 runs (20 atoms, 36 k-points, cell with vacuum, 4 steps): 14 to 20 s each on 16 vCPUs (AMD EPYC).", "r²SCAN+rVV10 single point with band energies, 2 runs (20 atoms, 49 k-points, bands at 16 k-points, cell with vacuum): 26 to 28 s each on 16 vCPUs (AMD EPYC).", "r²SCAN+rVV10 single point with band energies, 2 runs (10 atoms, bands at 1 k-point): 9 s (49 k-points) and 10 s (64 k-points) on 4 vCPUs (AMD EPYC).", "HSE06 single point with band energies (10 atoms, 49 k-points, bands at 3 k-points): 59 s on 16 vCPUs (AMD EPYC).", "HSE06 single point, 2 runs (10 atoms, 16 k-points, cell with vacuum): 49 s each on 16 vCPUs (AMD EPYC).", "Together these used 2.3 vCPU-hours.", "These runs were for 2 cuts of its faces together."]}}